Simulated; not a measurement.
{"formula": "NiO", "space_group": "Fm-3m", "property": "sound speeds, the Debye temperature, and rough estimates of the thermal conductivity", "method": {"name": "Christoffel's equation for sound, starting from the crystal as relaxed in rev-vdW-DF2", "program": "VASP 6.6.1", "run_in": "rev-vdW-DF2", "by_quantity": ["Debye temperature, longitudinal speed of sound, transverse speed of sound: rev-vdW-DF2, from the elastic constants"], "in_general": "The elastic constants, from strained cells in the ground state's own method, give the speeds and the Debye temperature. Cahill's model gives the conductivity of a glass, and Slack's formula a rough one for the crystal, with no scattering calculated and the anharmonicity guessed from Poisson's ratio. In our test on 51 measured crystals, with r²SCAN's elastic constants, Slack's was typically off by a factor of 2.6, either way. The ground state's own program gives the stresses. Our own scripts fit the elastic constants to them, and apply the published formulas."}, "structure": {"cell": {"a": 4.162}, "sites": [["Ni", "4a", 0, 0, 0], ["O", "4b", 0.5, 0.5, 0.5]], "relaxed_in": "rev-vdW-DF2", "starting_structure": "a measured one from the Crystallography Open Database"}, "values": {"longitudinal_sound_speed_of_a_polycrystal_in_km/s": 6.7, "shear_sound_speed_of_a_polycrystal_in_km/s": 3.35, "Debye_mean_of_the_sound_speeds_in_km/s": 3.72, "highest_sound_speed_in_any_direction_in_km/s": 7.29, "lowest_sound_speed_in_any_direction_in_km/s": 2.88, "acoustic_impedance_of_a_polycrystal_in_MRayl": 46.1, "Debye_temperature_from_the_elastic_constants_in_K": 532, "least_lattice_thermal_conductivity_at_300_K_by_Cahill's_model_in_W/(m_K)": 1.37, "lattice_thermal_conductivity_at_300_K_by_Slack's_formula_in_W/(m_K)": 18.8}, "notes_on_the_results": {"notes": ["Sound, from the elastic constants by VASP's rev-vdW-DF2: in a polycrystal 6.70 km/s lengthwise and 3.35 in shear, from a bulk modulus of 205 GPa, a shear modulus of 77.4 GPa and a density of 6.88 g/cm³. Its acoustic impedance is 46.1 MRayl.", "The three waves' speeds in km/s are 7.29, 2.88 and 2.88 along a. Over all directions they range from 2.88 to 7.29.", "Debye temperature: 532 K, from a mean speed of 3.72 km/s, which is over the single crystal's directions and weights the slowest waves most.", "Cahill's model gives 1.37 W/(m K) at 300 K for the conductivity that its lattice would have as a glass, which is roughly the least that it could have.", "Slack's formula gives 19 W/(m K) at 300 K, for 2 atoms in the primitive cell and a Grüneisen parameter of 1.99, which is only guessed from Poisson's ratio, 0.33. No scattering of phonons was calculated."]}, "run_times": {"this_calculation": ["The learned potential PET-OMat, finite-difference Hessian to precondition DFT's relaxation, 5 runs (4 atoms): 1 to 2 s each on 4 vCPUs (AMD EPYC), summing to 7 s.", "VASP, rev-vdW-DF2 relaxation in a fixed cell for the elastic constants, 5 runs (4 atoms, 1,372 k-points, spin-polarised, 1 step): 92 s to 2.0 min each on 16 vCPUs (AMD EPYC), summing to 9.1 min.", "Together these used 2.4 vCPU-hours."]}}